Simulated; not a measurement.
{"formula": "Nb5Rh4Zn", "space_group": "P4/mmm", "property": "plasma frequency and Fermi velocity", "method": {"name": "r²SCAN", "program": "The DFT code and BoltzTraP2 26.3.1", "known_error": "In our tests on 28 metals, its plasma frequencies missed the measured ones by 13% in the median and were mostly too high, most of all in the magnets Fe and FeSn, at 1.7 and 2.6 times the measured."}, "notes": ["BoltzTraP2 interpolated the bands from 364 irreducible k-points. The sums over the Fermi surface are at 300 K, without spin–orbit coupling. The plasma frequency is Drude's, unscreened. All electrons are taken to have one mean free path λ, which isn't calculated. Correlations that make electrons heavier are left out."], "values": {"plasma_frequency_eV": 5.78, "rms_fermi_velocity_1e5_m_per_s": 5.29, "resistivity_times_mean_free_path_1e-16_ohm_m2": 8.15, "lowest_plasma_frequency_eV": 4.11, "highest_plasma_frequency_eV": 6.46, "resistivity_times_mean_free_path_along_best_axis_1e-16_ohm_m2": 6.55, "resistivity_times_mean_free_path_along_worst_axis_1e-16_ohm_m2": 15.9}, "structure": {"cell": {"a": 2.849, "c": 19.316}, "sites": [["Nb", "1a", 0, 0, 0], ["Nb", "2g", 0, 0, 0.1997], ["Nb", "2g", 0, 0, 0.3977], ["Rh", "2h", 0.5, 0.5, 0.0992], ["Rh", "2h", 0.5, 0.5, 0.2987], ["Zn", "1d", 0.5, 0.5, 0.5]], "relaxed_in": "r²SCAN", "starting_structure": "a calculated one from the Alexandria database"}, "ground_state": {"method": "r²SCAN", "program": "dft", "energy_above_hull_meV_per_atom": 84, "magnetic_order": "none"}, "notes_on_the_results": {"notes": ["The plasma frequency is 6.46 eV in the ab plane and 4.11 along c, with a root mean square of 5.78. On their own k-mesh, these sums have 0.72 states per eV and atom at the Fermi level.", "The resistivity times λ is 6.55 × 10⁻¹⁶ Ω m² in the ab plane and 15.9 along c, with a harmonic mean of 8.15."]}, "run_times": {"this_property": ["r²SCAN single point with band energies (10 atoms, 288 k-points, bands at 70 k-points): 16 s on 4 vCPUs (AMD EPYC).", "r²SCAN single point with band energies, 4 runs (10 atoms, 288 k-points): from 14 s (bands at 364 k-points) to 32 s (bands at 320 k-points) on 16 vCPUs (Intel Xeon), summing to 83 s.", "BoltzTraP2, band interpolation and Boltzmann transport, 3 runs (10 atoms, 14 bands): from 7 s (70 irreducible k-points) to 14 s (364 irreducible k-points) on 4 vCPUs (AMD EPYC), summing to 30 s.", "Together these used 25 vCPU-minutes."]}}